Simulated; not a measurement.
{"formula": "NbPt12Al3", "space_group": "P4/mmm", "property": "orbital make-up of the electronic states", "method": {"name": "r²SCAN, with Löwdin's projections of the states", "program": "our DFT code", "known_error": "In our tests on 61 crystals, our DFT code and VASP agreed within 0.05 eV on a centre and 1 point on a share nine times in ten, but another choice of orbitals often changes a share by 10 to 60% of itself, and typically moves a centre by 0.1 eV, or by 0.3 for an early metal's d and 0.7 for a metal's p."}, "notes": ["Our DFT code projects the states on free atoms' orbitals, made orthogonal by Löwdin's method, and our own script averages over energy, so counts and shares are approximate.", "A shell's centre is the mean energy of the middle 80% of its filled states, over all its element's atoms, and its marks are the means around their 10% and 90% points. Its count includes its share of the bonds, so a formally empty shell has one too.", "Energies are from the Fermi level, and states are counted down to −12 eV, or −17 for Nb 4d and Al 3p. A shell may have gaps between its marks, so its centre is a mean and needn't be a level. Weight in a distant band can pull a mark far out, and the centre too.", "Densities of states are of both spins, and are converged to about 5%, except beside narrow peaks and in dips. Those at the Fermi level are averaged over about 0.1 eV, so beside a steep edge they take in its tail.", "The rest of the states lies in shells that aren't named, such as most elements' outer s, or in no orbital, as between the atoms. Most metals' empty p shells aren't projected on, so their neighbours' counts and shares take in part of that weight.", "These states are calculated without spin–orbit coupling, which would split Pt 5d."], "structure": {"cell": {"a": 3.917, "c": 15.612}, "sites": [["Nb", "1a", 0, 0, 0], ["Pt", "1c", 0.5, 0.5, 0], ["Pt", "1d", 0.5, 0.5, 0.5], ["Pt", "2h", 0.5, 0.5, 0.2508], ["Pt", "4i", 0, 0.5, 0.1257], ["Pt", "4i", 0, 0.5, 0.3763], ["Al", "1b", 0, 0, 0.5], ["Al", "2g", 0, 0, 0.259]], "relaxed_in": "r²SCAN", "starting_structure": "a calculated one from the Alexandria database"}, "values": {"filled_shells": {"Nb 4d": {"electrons_per_atom": 4.0, "centre_eV": -4.06, "lower_mark_eV": -6.9, "upper_mark_eV": -1.1}, "Pt 5d": {"electrons_per_atom": 8.9, "centre_eV": -3.76, "lower_mark_eV": -6.3, "upper_mark_eV": -1.2}, "Al 3p": {"electrons_per_atom": 2.1, "centre_eV": -5.06, "lower_mark_eV": -8.1, "upper_mark_eV": -1.7}}, "states_at_the_fermi_level_per_eV_per_atom": 0.45, "mean_states_per_eV_per_atom_in_ranges_from_the_fermi_level": {"−1.5 to 0 eV": 0.7, "−0.3 to 0 eV": 0.56, "0 to 0.3 eV": 0.36, "0 to 1.5 eV": 0.47}, "shares_at_the_fermi_level_percent": {"Pt 5d": 91, "Nb 4d": 3, "Al 3p": 2, "the rest": 4}, "states_at_the_fermi_level_per_eV_per_atom_of_its_element": {"Nb 4d": 0.19, "Pt 5d": 0.55, "Al 3p": 0.054}}, "ground_state": {"method": "r²SCAN", "program": "our DFT code", "energy_above_hull_meV_per_atom": 2, "magnetic_order": "none"}, "notes_on_the_results": {"notes": ["Within 1.5 eV of the Fermi level the density of states, per eV and atom and averaged over about 0.1 eV, is highest (1.06) at −1.30 eV. Within 1.5 eV of the Fermi level it is lowest (0.23) at +0.55 eV."]}, "run_times": {"this_property": ["Our DFT code, r²SCAN single point with density of states (16 atoms, 243 k-points, 1,445-point k-mesh for the density of states): 28 s on 16 vCPUs (AMD EPYC)."]}}